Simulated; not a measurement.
{"formula": "EuPuF6", "space_group": "R-3m", "property": "Bader charges", "method": {"name": "r²SCAN+U (U = 1 eV on Pu), with Bader's analysis of the density", "program": "our DFT code", "known_error": "In our tests on over 100 crystals, our DFT code's and VASP's mean charges of an element differed by 0.01 e in the median, and by about 0.3 e at most, in perchlorates, where our DFT code's match a calculation with all the electrons."}, "notes": ["A Bader charge is not an oxidation state: in a salt it's usually smaller, and in an alloy it also counts how the atoms share the space.", "Our own script averages the atoms' charges, and gives any maximum of the density on a bond between two like atoms of a non-metal or metalloid to those atoms.", "Electrons between the atoms, as in an electride, count as an atom's unless the density has a maximum there.", "The values leave out spin–orbit coupling.", "The remaining notes are on the crystal's structure and ground state.", "r²SCAN can make the volume of a compound of divalent Eu 5% too small. It also binds trivalent Eu too weakly, by about 0.6 eV for each Eu atom beyond its usual error, in our test against measurement.", "An order of f orbitals can distort a crystal far more here than it really does.", "r²SCAN+U can choose the wrong magnetic order, or give one to a crystal that really has none."], "caution": "The crystal's structure or ground state is in some doubt; see the notes after the results.", "structure": {"cell": {"a": 6.313, "c": 16.251}, "sites": [["Eu", "3a", 0, 0, 0], ["Pu", "3b", 0, 0, 0.5], ["F", "18h", 0.1614, 0.8386, 0.5844]], "relaxed_in": "r²SCAN+U (U = 1 eV on Pu)", "starting_structure": "a calculated one from the Alexandria database"}, "values": {"mean_charges_e": {"Eu": 2.12, "Pu": 2.57, "F": -0.78}, "mean_basin_volumes_Å3": {"Eu": 17.2, "Pu": 18.2, "F": 18.5}}, "ground_state": {"method": "r²SCAN+U", "program": "our DFT code", "energy_above_hull_meV_per_atom": 121, "magnetic_order": "ferromagnetic"}, "notes_on_the_results": {"notes": ["The basins leave out 22% of the cell, where the density is under 0.001 electrons per bohr³.", "The remaining notes are on the crystal's structure and ground state.", "The crystal's relaxation began in space group Fm-3m with 8 atoms in the primitive cell, and didn't keep that symmetry.", "The ground state's moments on plutonium are the spins alone, without the orbital moments that spin–orbit coupling brings. The real moments on plutonium, and their order, may be quite different, or they may vanish.", "Its Eu has a moment of about 6 μB, which marks it as trivalent, or nearly so. The real trivalent ion has no moment in its ground state, since its orbital moment, which is left out here, cancels its spin. r²SCAN+U also puts its one empty majority-spin 4f level at or just above the Fermi level, which closes any real gap or makes it far too narrow.", "r²SCAN puts europium's filled 4f states too high, which often closes a gap, and then makes its magnetic order unreliable. In that functional the crystal's electrons nearly fill whole bands, so the real one may well be a semiconductor.", "Spin–orbit coupling takes the ground state's density of states at the Fermi level from 1.02 to 0.24 per eV per atom. So large a change may come from a sharp peak, and is then unreliable."]}, "run_times": {"this_property": ["Our DFT code, r²SCAN+U single point with Bader charges (8 atoms, 8×8×8 k-mesh, spin-polarised): 65 s on 16 vCPUs (Intel Xeon)."]}}